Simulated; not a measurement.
{"formula": "Rb3Tl2I5", "space_group": "C2/m", "property": "point defect", "of": {"defect": "Tl on Rb's site", "site": ["Rb", "4i", 0.2038, 0, 0.7958]}, "method": {"name": "r²SCAN+rVV10 supercell at one k-point, searched from several starting structures in PBEsol, corrected for its size, and set against HSE06's band edges", "program": "VASP 6.6.1, with our DFT code for the band edges and the permittivity, and pydefect 0.10.1 for the correction"}, "notes": ["Charges from +2 to 0 were calculated, in a supercell of 50 atoms whose images lie 12.4 Å apart. There, at one mean-value k-point, away from Γ, VASP relaxed twelve defect structures with PBEsol, and then, with r²SCAN+rVV10, the best at each charge that the defect held. A relaxation stops, often at its first step in the second functional, once it is predicted to gain under 4 meV more in the first or 8 meV in the second, and that gain is counted. One that runs out of steps may have up to 50 meV left. The size correction (after Kumagai and Oba) uses a static permittivity of 6.9 to 8.9 by axis. Of two sites it is on the one that is lowest at a charge of +2, by 0.27 eV in PBEsol. Its other charges were started only there, and on another site its levels may differ.", "I₂ is taken as no richer than at 1000 K and 1 bar, and all else is at 0 K.", "Only the nearest neighbours are listed, so longer bonds may be left out. In such a compound of Tl, HSE06's gap may be too wide as well as too narrow, and the levels' depths err with it. The edges' error also passes into the formation energies of charged states, and of those with a shallow or localised carrier.", "The remaining notes are on the crystal's structure and ground state.", "Without spin–orbit coupling, the gap in r²SCAN+rVV10 of a halide of Tl or Pb is typically about 10% too narrow.", "With spin–orbit coupling a gap in r²SCAN+rVV10 is usually too narrow, so it needn't be nearer the real one than the gap without."], "caution": "Some of these results are doubtful; see the notes after them.", "values": {"host_band_gap_eV": 3.81, "stable_charges": [0], "further_charges_may_be_stable": true, "transition_levels": [], "formation_energy_with_fermi_level_at_valence_band_top_eV": {"0": 0.0}, "formation_energy_with_fermi_level_in_mid_gap_eV": 0.0, "growth_for_these_energies": {"favours_the_defect": "most", "chemical_potentials_from_elements_at_0_K_eV": {"Tl": 0.0, "Rb": -1.97}, "in_equilibrium_with": ["the phases into which the crystal would decompose, in its place", "solid RbI from the Materials Project", "solid TlI from the Materials Project"]}}, "structure": {"cell": {"a": 16.777, "b": 5.072, "c": 12.377, "beta": 119.38}, "sites": [["Rb", "2a", 0, 0, 0], ["Rb", "4i", 0.2038, 0, 0.7958], ["Tl", "4i", 0.4021, 0, 0.5961], ["I", "2c", 0, 0, 0.5], ["I", "4i", 0.1962, 0, 0.3111], ["I", "4i", 0.402, 0, 0.1075]], "relaxed_in": "r²SCAN+rVV10", "starting_structure": "a calculated one from the Alexandria database"}, "ground_state": {"method": "r²SCAN+rVV10", "program": "our DFT code", "energy_above_hull_meV_per_atom": 13, "magnetic_order": "none"}, "notes_on_the_results": {"notes": ["Aligned by the mean electrostatic potential, HSE06's valence-band top lies 0.22 eV below r²SCAN+rVV10's, and its conduction-band bottom 0.19 eV above r²SCAN+rVV10's, whose gap is 3.40 eV with the supercell's settings. These values leave out spin–orbit coupling, which narrows the ground state's gap by 0.44 eV. Unless it is said below, a deep level stays put while those edges move, so its depth changes by that edge's shift.", "At a charge of +2, it has 5 I at 3.37 to 3.57 Å, where Rb had 6 I at 3.58 to 3.65 Å (of which 1 I is now 4.18 Å away). At a charge of 0, it has 6 I at 3.46 to 3.55 Å, where Rb had 6 I at 3.58 to 3.65 Å.", "These energies put the crystal 13 meV per atom above its competing phases of other formulas, which is within the functional's error, so it is taken as level with them, which narrows the chemical potentials' range or fixes them.", "No run was made at a negative charge, since the search stops where PBEsol shows no level of the defect's own for more electrons, so such a state isn't ruled out. Not every starting structure settled in the search for a distortion that traps an electron at a charge of +2, so a lower state at a charge of +1 may have been missed.", "These further numbers aren't settled. At a charge of +1 the search for a trapped electron found one that is bound by 3.60 eV, but its level reached the gap's other edge, where this method can't follow it. With a calculated band mass of 0.62 free-electron masses, a hydrogen-like model would bind the electron at a charge of +1 by roughly 0.53 eV, though it doesn't hold for so tight an orbit.", "At a charge of +2, but for the move of the valence-band top to HSE06's, holes are bound hardly more deeply than in the perfect crystal, if at all, and may lie on the host. So that charge isn't counted. Whether a charge more positive than 0 is stable isn't known, since that turns on an energy that this method can't give.", "These numbers aren't settled, and are only for information. With the Fermi level at the valence-band top, the formation energy came out at −0.40 eV at a charge of +2. Counted from the valence-band top, the runs put the level (+2/0) at 0.20 eV."], "on_the_method": {"known_error": "This sort of defect wasn't checked systematically, but donors' levels deeper than 0.1 eV were 0.4 eV from measured ones on average, and anion vacancies' 0.6 eV; formation energies were 0.5 eV off for Schottky and Frenkel pairs, nearly all in halides, and a like calculation of neutral oxygen vacancies was 0.8 eV off."}}, "run_times": {"this_property": ["Our DFT code, r²SCAN single point, 2 runs (10 atoms): 10 s (20 k-points) and 22 s (108 k-points) on 4 vCPUs (Intel Xeon).", "Our DFT code, r²SCAN single point with band energies (10 atoms, 20 k-points, bands at 62 k-points): 12 s on 16 vCPUs (Intel Xeon).", "Our DFT code, r²SCAN single point with band energies, 2 runs (10 atoms): 16 s (54 k-points, bands at 4 k-points) and 44 s (20 k-points, bands at 44 k-points) on 4 vCPUs (Intel Xeon).", "Our DFT code, HSE06 single point with band energies (10 atoms, 16 k-points, bands at 4 k-points): 77 s on 16 vCPUs (AMD EPYC).", "Our DFT code, r²SCAN DFPT Γ-point phonons, permittivity and Born charges with their ground state (10 atoms, 20 k-points, further k-points of its own for the field's response): 71 s on 16 vCPUs (Intel Xeon).", "pydefect, finite-size charge corrections, 16 runs: 2 to 6 s each on 4 vCPUs, summing to 50 s.", "Its runs, timed or not, include those on the perfect crystal, and any on an element, but not those behind its hull of competing phases."]}}